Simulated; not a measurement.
{"formula": "Mn12Ge4N3", "space_group": "P4/m", "property": "a calculation that gave no result", "of": {"calculation": "magnetocrystalline anisotropy", "settings": {"functional": "r2SCAN", "self-consistent": false}}, "method": {"name": "magnetocrystalline anisotropy, for the crystal as relaxed in r²SCAN", "program": "dft"}, "notes": ["The remaining notes are on the crystal's structure and ground state.", "A non-collinear magnetic order, of which none was calculated, may be lower.", "r²SCAN can give a metal moments that are too large, or that the real one lacks, and can choose the wrong order.", "r²SCAN's large moments on Mn made several metals' volumes over 5% too large in our tests."], "caution": "The crystal's structure or ground state is in some doubt; see the notes after the results.", "structure": {"cell": {"a": 5.588, "c": 8.048}, "sites": [["Mn", "2g", 0, 0, 0.2495], ["Mn", "2h", 0.5, 0.5, 0.2533], ["Mn", "4j", 0.1883, 0.3115, 0], ["Mn", "4k", 0.2543, 0.2521, 0.5], ["Ge", "4i", 0, 0.5, 0.2722], ["N", "1a", 0, 0, 0], ["N", "1b", 0, 0, 0.5], ["N", "1c", 0.5, 0.5, 0]], "relaxed_in": "r²SCAN", "starting_structure": "a calculated one from the Materials Project"}, "ground_state": {"method": "r²SCAN", "program": "dft", "energy_above_hull_meV_per_atom": 7, "magnetic_order": "antiferromagnetic", "kind_of_order_is_decided_in_this_method": false}, "notes_on_the_results": {"notes": ["The anisotropy is not settled, since the spins' response to spin–orbit coupling comes out unstable. An unstable response may be the method's fault, or the calculated collinear order may be no minimum.", "The remaining notes are on the crystal's structure and ground state.", "The magnetic order is undecided, since the lowest states are too close to rank with confidence.", "In its magnetic order, a distortion shifts atoms by up to 0.09 Å, which is averaged out in the structure that is given."]}, "run_times": {"this_calculation": ["r²SCAN single point with force-theorem magnetic anisotropy, stopped by an error, 2 runs (19 atoms, 245 k-points, spin-polarised): 3.1 to 5.2 min each on 16 vCPUs (AMD EPYC).", "r²SCAN single point with force-theorem magnetic anisotropy, stopped by an error (19 atoms, 245 k-points, spin-polarised): 5.0 min on 32 vCPUs (AMD EPYC).", "Together these used 4.9 vCPU-hours."]}}